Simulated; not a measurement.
{"material": "amorphous Hf₆₄Si₂₂Zr₁₄ oxide", "nominal_atomic_percent": {"Hf": 21.33, "O": 66.67, "Si": 7.33, "Zr": 4.67}, "how_its_cells_were_made": "The learned potential PET-MAD-S 1.6 cooled 6 melts of about 100 atoms (starting temperature 4100 to 4500 K) at 90 to 99 K/ps, with its pressure corrected to DFT's, to 45% of their starting temperature, and then to 300 K in a few ps. VASP, in r²SCAN+rVV10 without spin, then relaxed each glass's atoms and volume at 0 K. Springs kept the hot anions from pairing. So fast a quench leaves more disorder than a real glass has, and the composition may really crystallise or unmix.", "cell": "Number 4 of 6. One cell's values scatter about the glass's.", "atoms_in_the_cell": {"Hf": 21, "O": 66, "Si": 7, "Zr": 5}, "structure": {"method": "A learned potential's quench, last relaxed in r²SCAN+rVV10 by our DFT code.", "cubic_cell_side_angstrom": 10.819, "positions_angstrom": {"Hf": [[10.54, 7.52, 6.45], [0.82, 4.87, 9.75], [7.69, 5.81, 3.53], [0.48, 0.63, 2.39], [8.1, 6.18, 9.24], [5.23, 7.71, 9.49], [9.5, 4.13, 7.53], [7.33, 2.44, 9.39], [9.96, 1.27, 6.07], [6.03, 5.7, 6.59], [10.77, 5.66, 2.13], [7.26, 8.81, 5.76], [4.0, 3.79, 8.44], [6.79, 2.56, 5.48], [2.58, 7.38, 1.37], [1.15, 4.76, 5.64], [5.48, 2.47, 1.75], [9.11, 3.12, 1.01], [2.55, 3.47, 1.22], [8.39, 9.73, 8.8], [7.76, 0.31, 2.75]], "O": [[10.21, 10.0, 9.86], [1.86, 8.88, 0.19], [10.61, 3.13, 6.08], [0.05, 3.11, 8.76], [2.09, 5.47, 1.55], [6.58, 7.25, 7.99], [7.8, 5.24, 7.5], [3.98, 10.68, 7.51], [9.23, 7.12, 2.94], [2.99, 1.04, 4.63], [6.21, 5.9, 2.31], [6.54, 6.01, 10.52], [1.95, 4.89, 7.7], [8.89, 8.7, 6.96], [3.79, 8.36, 8.43], [2.11, 0.38, 9.28], [10.05, 5.63, 6.06], [0.67, 5.01, 3.79], [5.44, 2.87, 9.37], [7.13, 3.01, 0.69], [10.06, 9.81, 2.52], [0.89, 8.16, 7.94], [0.8, 7.62, 2.52], [7.65, 9.8, 1.25], [5.37, 3.83, 6.77], [2.19, 10.47, 2.26], [5.13, 9.29, 5.56], [6.05, 0.6, 1.46], [4.65, 4.31, 0.92], [3.71, 1.78, 0.82], [6.7, 10.15, 7.29], [1.93, 6.61, 9.75], [10.4, 8.51, 4.78], [10.19, 5.81, 8.56], [9.36, 1.58, 2.26], [9.58, 0.47, 7.83], [8.94, 4.64, 2.39], [6.97, 6.98, 5.1], [2.55, 3.79, 10.07], [7.62, 9.74, 4.15], [1.7, 6.83, 5.83], [9.17, 1.75, 10.35], [8.55, 4.17, 9.71], [8.39, 1.34, 5.0], [7.08, 4.49, 4.9], [8.03, 2.62, 7.34], [6.58, 2.07, 3.42], [10.6, 6.42, 0.2], [4.74, 9.8, 0.09], [3.96, 3.12, 3.03], [2.22, 9.41, 5.21], [1.45, 0.5, 6.8], [3.65, 7.68, 2.99], [9.04, 7.92, 9.44], [4.41, 6.92, 0.5], [0.24, 3.91, 0.79], [2.62, 3.55, 5.2], [1.58, 2.43, 2.89], [6.77, 8.95, 9.92], [3.03, 2.29, 7.67], [7.05, 0.45, 9.81], [0.39, 0.52, 4.57], [0.96, 1.22, 0.53], [5.49, 1.16, 5.85], [4.25, 6.61, 6.07], [4.48, 5.8, 8.54]], "Si": [[5.28, 10.59, 6.59], [2.81, 2.54, 4.0], [6.41, 10.24, 0.22], [1.83, 0.11, 5.24], [5.46, 5.71, 0.89], [2.72, 0.77, 7.85], [10.3, 8.36, 3.19]], "Zr": [[2.7, 6.84, 7.79], [0.28, 8.08, 9.89], [3.54, 8.0, 4.87], [0.02, 1.13, 9.51], [2.91, 10.75, 0.42]]}}, "density": {"method": "The volume that VASP's r²SCAN+rVV10 gave after the learned potential's quench.", "known_error": "It was 4% from the measured density (root mean square) in 45 oxide glasses and dense films.", "g_per_cm3": 7.15}, "thermal_conductivity": {"method": "Calculated by the harmonic theory of Allen and Feldman, in r²SCAN+rVV10 without spin, by our plane-wave PAW DFT code. That relaxed the cell's atoms again at its volume, to 0.003 eV/Å, and found its force constants by perturbation theory, at 500 eV and Γ. They were interpolated to 4×4×4 wavevectors, with the long-ranged forces of the Born charges. A mode's diffusivity sums its couplings to the others by the heat flux, and we gave that sum's delta function a Gaussian's standard deviation of 1.2 meV, which is four spacings of the lower half of the modes. The modes have Bose–Einstein statistics, and the structure is frozen at every temperature. Anharmonicity, the long free paths of sound waves, any electrons' heat and a film's interfaces are left out.", "known_error": "It usually reads low, and it failed its check on films. For about 55 bulk oxide glasses at room temperature, it gave a median 0.8 of the measured value, and 0.65 to 1.1 for eight in ten. About a quarter of those were measured as diffusivities, which we multiplied by our own heat capacities. For 19 oxide and nitride films the median was 0.8 too, but that range was 0.5 to 1.6, and it predicted the changes between one laboratory's films no better than assuming none. In–Zn and In–Ga–Zn oxides read 0.45 to 0.75, and no oxide of Hf or Zr could be checked. Other temperatures are nearly unchecked, and the cold values can be much lower still, as Si₃N₄'s was at 100 K.", "at_300_k_w_per_m_k": 0.739, "along_x_y_and_z_at_300_k_w_per_m_k": [0.734, 0.745, 0.738], "by_temperature_w_per_m_k": {"100 K": 0.383, "150 K": 0.517, "200 K": 0.615, "250 K": 0.687, "300 K": 0.739, "400 K": 0.805, "500 K": 0.843, "600 K": 0.867}}, "dielectric_response": {"method": "Perturbation theory in r²SCAN+rVV10 by our DFT code, on a shifted 2×2×2 mesh, with the ions' part from the harmonic modes at Γ. One soft mode can dominate that part in a cell.", "known_error": "These weren't themselves checked against measurements. In 356 oxide cells both constants were a median 2% above those of a method in VASP, whose static constant erred by about 25% against measured oxides. That one was 1.6 to 1.8 times too high for five of nine films with much La or Zr, and only 0.4 to 0.6 of the four highest measured constants, those of Nb₂O₅, SrTa₂O₆, LaLuO₃ and a bismuth borate.", "electronic_dielectric_constant": 3.86, "static_dielectric_constant": 17.4, "mean_born_charges_e": {"Hf": 4.87, "O": -2.32, "Si": 3.7, "Zr": 5.02}}, "run_times": ["r²SCAN+rVV10 relaxation, perturbation theory with a field and Allen–Feldman sums in our DFT code (99 atoms): 788 s on 16 vCPUs (AMD EPYC)."]}